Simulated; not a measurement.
{"formula": "Bi2CdGeO6", "space_group": "Pbcn", "property": "electric field gradients and quadrupole couplings", "method": {"name": "r²SCAN", "program": "dft", "known_error": "In our tests on 74 crystals, 83 quadrupole couplings of various elements lay typically 10% from the measured ones, and within 25% four times in five, though small ones can be far off."}, "notes": ["The gradients are for atoms at rest. Vzz is the tensor's principal value of largest size. A coupling is the size of eQVzz/h, for the isotope's tabulated quadrupole moment Q (Stone, IAEA, INDC(NDS)-0833, 2021, and for Bi arXiv:2503.19488). A site's number counts its element's sites in the structure's order. The gradients are calculated with harder PAW data than usual, which can change the gradients at elements other than Bi by about a tenth.", "Spin–orbit coupling is left out, which can move the gradients at and beside Bi. In our tests it moved some heavy elements' by next to nothing, and Bi's in Bi₂Se₃ by over half.", "The remaining notes are on the crystal's structure and ground state.", "The gap of an oxide of Zn, Cd, In or tetravalent Sn in r²SCAN is often half the real one.", "With spin–orbit coupling a gap in r²SCAN is usually too narrow, so it needn't be nearer the real one than the gap without."], "caution": "Some of these results are doubtful; see the notes after them.", "values": {"sites": {"Bi": {"Vzz_1e21_V_per_m2": -50.8, "asymmetry": 0.55, "Vzz_axis": "at 31° to its shortest bond (to O)", "isotope": "209Bi", "quadrupole_coupling_size_MHz": 518, "highest_NQR_line_MHz": 84.2}, "Cd": {"Vzz_1e21_V_per_m2": -8.66, "asymmetry": 0.23}, "Ge": {"Vzz_1e21_V_per_m2": -3.05, "asymmetry": 0.7, "isotope": "73Ge", "quadrupole_coupling_size_MHz": 14.4, "highest_NQR_line_MHz": 2.31}, "O1": {"Vzz_1e21_V_per_m2": 8.57, "asymmetry": 0.53, "isotope": "17O", "quadrupole_coupling_size_MHz": 5.3, "highest_NQR_line_MHz": 1.52}, "O2": {"Vzz_1e21_V_per_m2": 8.39, "asymmetry": 0.99, "isotope": "17O", "quadrupole_coupling_size_MHz": 5.19, "highest_NQR_line_MHz": 1.38}, "O3": {"Vzz_1e21_V_per_m2": -5.4, "asymmetry": 0.71, "isotope": "17O", "quadrupole_coupling_size_MHz": 3.34, "highest_NQR_line_MHz": 0.927}}}, "structure": {"cell": {"a": 10.507, "b": 10.136, "c": 5.629}, "sites": [["Bi", "8d", 0.2416, 0.1094, 0.2113], ["Cd", "4c", 0, 0.3887, 0.25], ["Ge", "4c", 0, 0.8481, 0.25], ["O", "8d", 0.0732, 0.2492, 0.5314], ["O", "8d", 0.1227, 0.0529, 0.8699], ["O", "8d", 0.1474, 0.4713, 0.0094]], "relaxed_in": "r²SCAN", "starting_structure": "a calculated one from the Materials Project"}, "ground_state": {"method": "r²SCAN", "program": "dft", "energy_above_hull_meV_per_atom": 0, "magnetic_order": "none"}, "notes_on_the_results": {"notes": ["By Löwdin's projections, Bi's p orbital along the axis of Vzz holds 0.67 electrons, and the two across it 0.51 each on average. These counts move charge from anions to cations, so they compare only between sites with like neighbours, and to about 0.03 electron. In our tests an imbalance of under 0.2 electron followed the gradient poorly.", "Where the asymmetry is near 1, Vzz's sign and axis say little.", "The remaining notes are on the crystal's structure and ground state.", "The ground state's band edges weren't searched for again with spin–orbit coupling, so its gap with that may be too wide."]}, "run_times": {"this_property": ["r²SCAN single point with electric field gradients (40 atoms, 72 k-points, 800 eV cutoff): 53 s on 16 vCPUs (AMD EPYC).", "r²SCAN single point (40 atoms, 72 k-points): 35 s on 16 vCPUs (AMD EPYC).", "Together these used 23 vCPU-minutes."]}}